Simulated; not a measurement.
{"formula": "FeAu", "space_group": "P4/mmm", "property": "electric field gradients and quadrupole couplings", "method": {"name": "r²SCAN", "program": "dft", "known_error": "These runs use the DFT code's usual PAW data, as the ground state did."}, "notes": ["The gradients are for atoms at rest. Vzz is the tensor's principal value of largest size. A coupling is the size of eQVzz/h, for the isotope's tabulated quadrupole moment Q (Stone, IAEA, INDC(NDS)-0833, 2021).", "Spin–orbit coupling is left out, which can move the gradients at and beside Au. In our tests it moved some heavy elements' by next to nothing, and Bi's in Bi₂Se₃ by over half.", "The gradients are those of the magnetic state, whose order, uneven filling of the orbitals or slight distortion can give a site a gradient or an asymmetry that the structure's symmetry forbids. Where it makes a site's atoms differ, the largest is given. An NQR line leaves out the hyperfine field of that order, which would split it.", "The remaining notes are on the crystal's structure and ground state.", "r²SCAN puts the magnetic metals Cr, Fe and Co too low in energy beside many of their compounds, so one that has been made can seem unstable, most of all where that element is among its competing phases.", "r²SCAN can give a metal moments that are too large, or that the real one lacks, and can choose the wrong order."], "caution": "Some of these results are doubtful; see the notes after them.", "structure": {"cell": {"a": 2.78, "c": 3.899}, "sites": [["Fe", "1a", 0, 0, 0], ["Au", "1d", 0.5, 0.5, 0.5]], "relaxed_in": "r²SCAN", "starting_structure": "a calculated one from the Materials Cloud three-dimensional crystals database, as copied in the data set Massive Atomic Diversity"}, "values": {"sites": {"Fe": {"Vzz_1e21_V_per_m2": 7.49, "asymmetry": 0.0}, "Au": {"Vzz_1e21_V_per_m2": -3.06, "asymmetry": 0.0, "Vzz_axis": "along c", "isotope": "197Au", "quadrupole_coupling_size_MHz": 40.5, "highest_NQR_line_MHz": 20.2}}}, "ground_state": {"method": "r²SCAN", "program": "dft", "energy_above_hull_meV_per_atom": 111, "magnetic_order": "ferromagnetic"}, "notes_on_the_results": {"notes": ["At Au, a coarser mesh of k-points changes the gradient by 7%.", "By Löwdin's projections in the DFT code, Au's d orbitals hold 9.68 electrons, and dxy + dx²−y² − (dxz + dyz)/2 − dz² is +0.02, with z along the axis of Vzz. These counts move charge from anions to cations, so they compare only between sites with like neighbours, and to about 0.03 electron. A positive imbalance makes Vzz more positive, but uneven p orbitals, which aren't counted, often outweigh it.", "The gradient at Au is less sure than the known error says. Those of linear gold(I) were 11 to 38% too small, and those of square-planar gold(III) up to 1.9 mm/s off, most of all where the measured one is near zero.", "At Fe, a coarser mesh of k-points may change the gradient by up to a quarter, or by 0.04 × 10²¹ V/m² where it is small."]}, "run_times": {"this_property": ["r²SCAN single point with electric field gradients (2 atoms, 31,360 k-points, spin-polarised): 4.2 min on 4 vCPUs (Intel Xeon).", "r²SCAN single point with electric field gradients on a coarser k-mesh as a check (2 atoms, 12,600 k-points, spin-polarised): 2.1 min on 4 vCPUs (Intel Xeon).", "r²SCAN single point (2 atoms, 6,936 k-points, spin-polarised): 39 s on 4 vCPUs (AMD EPYC).", "Together these used 28 vCPU-minutes."]}}